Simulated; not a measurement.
{"material": "amorphous Ti₀.₈Mg₀.₂O₁.₈ on 4H-SiC", "family": "amorphous insulators on GaN and silicon carbide", "design": {"channel": "4H-SiC", "host": "Ti", "guest": "Mg", "share": 0.2, "nitrogen": 0}, "what": "band alignment of amorphous Ti₀.₈Mg₀.₂O₁.₈ on 4H-SiC(0001)", "method": "The line-up is the mean of 10 stacks in r²SCAN, and the insulator's edges are the median of 6 vibrating cells in dielectric-dependent PBE0. All were quenched with the learned potential PET-MAD. The channel's edges are HSE06's, with spin–orbit coupling. The code is our DFT code, but for the channel's lattice and spin–orbit shift and the permittivity, which are VASP's. The interfaces are abrupt, with no interlayer. A stack has a gap if r²SCAN gives it over 0.3 eV at its one k-point. The others are averaged in, and the barriers are unsound if they are the majority. VASP is version 6.6.1, in our patched build r9 for the channel, and our patched build r10 for the permittivity. Stacks and cells of the glass are tested by their structures, with limits of our own, and those that fail are left out of the means. A stack fails if no chain of bonds leads through its insulator, if it holds a molecule of N₂, or if it partly crystallised. A cell of the glass fails for either of the last two reasons, and also counts as partly crystallised if neighbouring cations' bond-order vectors q₆ overlap by over 0.5 on average. One with a bond between two anions is also run in r²SCAN on 2×2×2 k-points, and fails unless it has a gap of at least 0.5 eV there. Any that fail several tests are counted under only one. The method's own check against measurements was made without these tests. In 4 of the 6 cells of the glass that count, the conduction edge passes over a different number of empty levels in the snapshot than at rest, so its shift with the vibrations is partly a change of level. PET-MAD gives forces in two ways, as the gradient of its energy and by a quicker direct prediction, which needn't agree with it. The glass alone was quenched with the gradient. The stacks, and the glasses in the method's own check against measurements, were quenched with the direct forces. On average, the middles of the stacks' films are 96% as dense as the glass. The optical permittivity is from r²SCAN in VASP.", "check_against_measurements": {"summary": "Barriers for holes were compared with 18 photoemission values from three groups, mostly of simple oxides on GaN. A change of insulator within one group's values was 0.63 eV off, against 1.03 eV for predicting no change, but among the metal oxides alone it was hardly better than predicting no change. Barriers for electrons failed the same check (1.6 eV off, no better than no change), and oxynitrides, the interface's own dipole and the other properties are unchecked.", "properties": {"barrier for holes": {"bar": "missed, with an error in a change of 0.63 eV, where 0.5 was allowed and predicting no change gives 1.03", "least_change_taken_as_resolved": "0.65 eV"}}, "failed": {"barrier for electrons": "an error in a change of 1.63 eV, against a bar of 0.50 and 1.60 for predicting no change"}}, "known_limit": "Against 12 measured cases on GaN and SiC, ten of this method's conduction edges were within about 0.8 eV, as often high as low. MgO's was about 3 eV too low, and that of an oxide of Al and Ti 1.5 eV too high. So a change in the barrier for electrons between insulators was no better than predicting none.", "caveats": ["By our own rule, a cell is partly crystallised if its cations' strongest Bragg peak is over half a perfect crystal's. Glassy ones have 0.15 to 0.4 of it, and some lie between.", "The hybrid's gaps of these glasses can miss those of real films by about 2 eV either way. Silica's is 9.9 eV against a measured 8.9 (Afanas'ev and Stesmans, 2000), and MgO's barriers on GaN are 2.3 eV for holes and 0.1 for electrons, against a measured 1.2 and 2.8 (Supardan and colleagues, 2019)."], "percent_of_stacks_with_a_gap": 100.0, "channel_gap_ev": 3.137, "values": {"electron_barrier_ev": -0.276, "hole_barrier_ev": 2.286, "insulator_gap_ev": 5.147, "density_g_cm3": 3.216, "optical_permittivity": 4.229}, "standard_errors_of_sampling": {"electron_barrier_ev": 0.116, "hole_barrier_ev": 0.116, "insulator_gap_ev": 0.208, "density_g_cm3": 0.063, "optical_permittivity": 0.105}, "tests_of_the_structures": {"stacks": {"calculated": 10, "passed": 10}, "cells_of_the_glass": {"calculated": 6, "passed": 6}}, "definitions": "The barrier for holes is the channel's valence edge less the insulator's, and that for electrons is the insulator's conduction edge less the channel's. By our own rule, the glass's valence edge passes over one filled level for every 20 anions, which in oxides usually puts it 0.2 to 0.7 eV under the highest, and with nitrogen can put it further. Its conduction edge passes over up to as many empty levels that are spread over fewer than ten atoms.", "run_times": ["r²SCAN and HSE06 on the channel's crystal in our DFT code (8 atoms): 8 s on 16 vCPUs (Intel Xeon).", "melt and quench of the insulator on the channel with PET-MAD, 10 runs (278 atoms): 1,102 to 1,633 s each on 16 vCPUs (AMD EPYC).", "r²SCAN relaxation of the stack in our DFT code, 10 runs (374 atoms): 204 to 408 s each on 16 vCPUs (AMD EPYC, Intel Xeon).", "melt, quench and vibrations of the glass with PET-MAD, on its energy's gradient, 6 runs (112 atoms): 3,389 to 3,676 s each on 4 vCPUs (AMD EPYC).", "r²SCAN relaxation of the glass in our DFT code, 6 runs (112 atoms): 156 to 773 s each on 16 vCPUs (AMD EPYC).", "levels of the glass in our DFT code, once with HSE06 and twice with dielectric-dependent PBE0, 6 runs (112 atoms): 313 to 593 s each on 16 vCPUs (AMD EPYC, Intel Xeon)."]}